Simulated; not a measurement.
{"material": "amorphous Ge₂₄Se₅₆S₂₀", "family": "selector and phase-change alloys", "design": {"base": "Se", "second": "Ge", "second_percent": 24, "third": "S", "third_percent": 20, "fourth": null, "fourth_percent": 0}, "nominal_atomic_percent": {"Ge": 24.0, "S": 20.0, "Se": 56.0}, "method": "One cell of this glass, which learned potentials quenched from the melt and DFT then relaxed. One cell's values scatter about the glass's. The melts were cooled under a load, which was chosen to bring six trial glasses near their measured densities. So fast a quench leaves more disorder than a real glass has, and the composition may really crystallise or unmix. VASP then calculated the cells in r²SCAN+rVV10 at one k-point, without spin. A cell counts as relaxed if no force is over 0.15 eV/Å. A learned potential proposes how the ions follow a strain or a field, and directions in which it slides are pinned. That can leave one cell's modulus a fifth too high. The moduli are Voigt's averages, an upper bound. Neighbours are counted within 0.4 Å of the sum of their covalent radii but not across four-membered rings, and their means are over the atoms. The mean bond length averages each kind of bond's median. The formation energy is from the elements' crystals and molecules, whose runs had their own cutoff and k-meshes, with no correction. The electrons' responses are plain r²SCAN's. The spectrum is of independent electrons on a finer mesh, with the empty bands raised by HSE06's shift. Tauc's line is fitted where α is 100,000 to 400,000 per cm. The index is at 1550 nm, from that spectrum alone. The index leaves out the defects' absorption, below the Tauc gap or under 0.25 eV in r²SCAN. A nearly gapless cell's index can be a fifth from the others'.", "check_against_measurements": {"summary": "Against measurements on chalcogenide films and glasses, this method's mean error, and its root-mean-square error in a change, were: density 3% low and 4% (32 cases, and 1 with no value); Young's modulus 14% low and 20% (32 cases); index 7% high and 11% (18 cases); dielectric constant κ 4% high and 24% (8 cases, and 2 with no value); Tauc gap 22% low and 29% (27 cases). Over amorphous materials of all sorts, they were 1% high and 2% for 50 bond lengths, and 1% high and 13% for 53 coordination numbers. Between like materials the Tauc gap did no better than predicting no change. There were too few cases to judge dielectric constant κ. No formation energy or thermal conductivity was compared.", "properties": {"density": {"bar": "met", "least_change_taken_as_resolved": "10%"}, "Young's modulus": {"bar": "missed, with an error in a change of 20%, against a bar of 13% and 44% for predicting no change", "least_change_taken_as_resolved": "22%"}, "refractive index": {"bar": "missed, with an error in a change of 11%, against a bar of 3.5% and 22% for predicting no change", "least_change_taken_as_resolved": "13%"}, "mean bond length": {"bar": "missed, with an error in a change of 2.7% among films, against a bar of 2% and 22% for predicting no change", "least_change_taken_as_resolved": "4%"}, "mean coordination number": {"bar": "missed, with an error in a change of 13% (15% among films), against a bar of 10% and 69% for predicting no change", "least_change_taken_as_resolved": "17%"}}, "failed": {"Tauc gap, between like materials": "an error in a change of 29%, against a bar of 9% and 24% for predicting no change"}}, "atoms_in_the_cell": {"Ge": 24, "S": 20, "Se": 56}, "density_g_per_cm3": 3.777, "youngs_modulus_gpa": 14.693, "mean_coordination": 2.48, "mean_bond_length_angstrom": 2.328, "formation_energy_ev_per_atom": -0.159, "static_dielectric_constant": 6.908, "refractive_index": 2.332, "tauc_gap_ev": 2.09, "bulk_modulus_gpa": 11.803, "shear_modulus_gpa": 5.684, "electronic_dielectric_constant": 5.453, "hse06_gap_between_levels_at_gamma_ev": 2.143, "failures": [], "structure_from_the_learned_potential": {"cubic_cell_side_angstrom": 14.354, "positions_angstrom": {"Ge": [[9.589, 2.9, 8.921], [2.376, 11.731, 1.574], [11.85, 9.416, 4.576], [2.937, 7.841, 4.901], [14.316, 11.428, 3.33], [4.779, 4.416, 0.531], [8.353, 13.597, 0.07], [1.223, 14.136, 7.591], [6.836, 8.606, 10.708], [2.197, 0.629, 0.2], [4.701, 6.829, 2.349], [6.3, 1.185, 8.31], [10.935, 3.478, 5.584], [5.184, 10.106, 3.686], [13.142, 0.409, 13.804], [3.828, 13.17, 8.537], [5.595, 1.036, 0.961], [5.028, 4.464, 8.805], [6.993, 12.104, 7.697], [0.332, 2.722, 6.318], [2.532, 5.412, 6.582], [7.431, 5.244, 10.504], [8.766, 10.149, 13.272], [9.723, 10.655, 9.69]], "S": [[2.354, 12.845, 13.965], [8.903, 11.524, 0.672], [3.208, 14.028, 6.568], [2.165, 3.589, 5.388], [7.95, 1.604, 9.716], [13.825, 12.009, 11.973], [2.654, 7.585, 2.719], [7.729, 10.577, 6.198], [0.689, 10.264, 1.559], [3.555, 1.132, 1.895], [7.469, 6.886, 11.988], [13.203, 9.823, 9.453], [6.217, 8.126, 3.37], [5.62, 3.959, 10.89], [1.697, 12.844, 3.385], [4.392, 6.358, 5.781], [5.042, 11.319, 8.433], [0.792, 1.859, 8.331], [0.187, 1.258, 0.968], [10.612, 4.761, 3.73]], "Se": [[12.784, 13.411, 10.625], [11.475, 1.461, 8.622], [3.148, 9.381, 10.691], [8.589, 5.462, 4.024], [1.003, 7.131, 6.03], [1.272, 8.136, 13.593], [13.474, 7.863, 8.591], [6.708, 14.099, 6.468], [10.777, 11.577, 4.543], [8.497, 12.658, 9.455], [10.097, 0.344, 7.079], [8.799, 7.595, 5.273], [2.239, 7.375, 11.663], [11.67, 10.993, 8.33], [2.761, 5.112, 8.918], [2.932, 1.946, 12.723], [12.937, 6.078, 0.345], [9.104, 4.113, 6.951], [13.204, 4.584, 9.698], [7.037, 11.501, 4.294], [14.075, 9.995, 5.204], [13.013, 4.403, 6.336], [5.09, 6.72, 0.042], [4.836, 4.544, 2.904], [4.613, 10.956, 1.542], [12.657, 4.278, 13.208], [6.664, 0.516, 2.997], [2.652, 3.976, 13.823], [0.11, 0.992, 4.729], [9.686, 0.429, 12.823], [12.198, 12.494, 2.909], [6.77, 6.067, 8.358], [10.942, 7.797, 6.122], [9.615, 4.379, 10.814], [13.264, 7.95, 13.339], [9.222, 8.005, 14.297], [9.582, 8.602, 2.128], [6.623, 10.38, 12.249], [4.843, 0.364, 9.982], [11.982, 8.655, 2.34], [13.756, 1.0, 11.57], [0.083, 4.565, 11.711], [6.073, 13.664, 13.754], [13.765, 13.623, 6.164], [5.333, 2.909, 7.057], [6.46, 2.943, 14.177], [3.535, 10.061, 5.376], [1.677, 12.661, 9.375], [10.817, 1.19, 5.001], [12.798, 12.387, 13.882], [11.846, 6.464, 9.679], [8.483, 8.788, 8.955], [10.618, 10.501, 11.848], [4.783, 8.122, 9.574], [11.068, 1.439, 0.065], [8.819, 0.49, 2.066]]}}, "structure_relaxed_by_dft": {"cubic_cell_side_angstrom": 14.411, "positions_angstrom": {"Ge": [[9.706, 2.935, 8.994], [2.354, 11.717, 1.634], [11.859, 9.449, 4.704], [2.991, 7.807, 4.89], [14.368, 11.405, 3.426], [4.719, 4.387, 0.437], [8.401, 13.654, 0.162], [1.221, 14.21, 7.656], [6.84, 8.651, 10.839], [2.203, 0.565, 0.202], [4.67, 6.843, 2.242], [6.399, 1.201, 8.31], [10.946, 3.523, 5.594], [5.221, 10.081, 3.681], [13.197, 0.376, 13.898], [3.858, 13.263, 8.599], [5.601, 1.041, 0.966], [5.137, 4.496, 8.808], [7.001, 12.134, 7.731], [0.304, 2.698, 6.31], [2.605, 5.331, 6.544], [7.532, 5.295, 10.551], [8.817, 10.215, 13.416], [9.718, 10.743, 9.798]], "S": [[2.354, 12.82, 14.063], [8.956, 11.569, 0.782], [3.211, 14.119, 6.63], [2.182, 3.49, 5.381], [8.032, 1.646, 9.738], [13.901, 12.033, 12.024], [2.655, 7.658, 2.693], [7.738, 10.604, 6.224], [0.65, 10.265, 1.619], [3.553, 1.118, 1.893], [7.61, 6.921, 12.059], [13.198, 9.9, 9.499], [6.24, 8.098, 3.259], [5.71, 3.984, 10.899], [1.735, 12.799, 3.48], [4.457, 6.269, 5.679], [5.03, 11.374, 8.486], [0.732, 1.891, 8.353], [0.22, 1.228, 0.991], [10.561, 4.844, 3.771]], "Se": [[12.86, 13.441, 10.7], [11.567, 1.459, 8.692], [3.04, 9.548, 10.502], [8.558, 5.547, 4.13], [1.072, 7.068, 6.027], [1.228, 8.312, 13.516], [13.417, 8.032, 8.397], [6.722, 14.125, 6.475], [10.866, 11.64, 4.668], [8.513, 12.751, 9.469], [10.179, 0.368, 7.133], [8.79, 7.711, 5.322], [1.488, 7.954, 11.163], [11.668, 11.106, 8.441], [2.866, 5.134, 8.891], [2.942, 1.834, 12.741], [13.245, 5.936, 0.308], [9.191, 4.17, 7.041], [13.33, 4.674, 9.557], [7.063, 11.495, 4.308], [14.125, 9.96, 5.302], [13.088, 4.428, 6.188], [4.972, 6.705, 14.326], [4.761, 4.552, 2.816], [4.603, 10.962, 1.56], [12.906, 4.24, 13.103], [6.634, 0.54, 3.022], [2.629, 3.901, 13.759], [0.132, 0.914, 4.763], [9.736, 0.452, 12.992], [12.252, 12.456, 2.95], [6.852, 6.141, 8.416], [10.892, 7.898, 6.296], [9.716, 4.414, 10.892], [13.33, 7.998, 13.632], [9.337, 8.056, 14.368], [9.587, 8.473, 2.213], [6.655, 10.417, 12.397], [4.943, 0.407, 9.997], [11.974, 8.534, 2.539], [13.803, 0.989, 11.675], [0.192, 4.703, 11.537], [6.133, 13.698, 13.859], [13.846, 13.617, 6.21], [5.447, 2.937, 7.05], [6.437, 2.926, 14.176], [3.664, 9.987, 5.453], [1.716, 12.85, 9.533], [10.925, 1.212, 5.052], [12.88, 12.418, 13.955], [11.922, 6.53, 9.512], [8.427, 8.921, 9.031], [10.623, 10.713, 11.957], [4.789, 8.106, 9.754], [11.158, 1.39, 0.205], [8.815, 0.52, 2.154]]}}, "run_times": ["melt and quench on a learned NEP in LAMMPS, and an anneal on PET-MAD-S 1.6, 6 runs (100 atoms): 735 to 1,158 s each on 4 vCPUs (AMD EPYC, Intel Xeon).", "r²SCAN+rVV10 relaxation in VASP, 6 runs (100 atoms): 412 to 1,445 s each on 16 vCPUs (AMD EPYC).", "r²SCAN response to a field in VASP, 4 runs (100 atoms): 1,156 to 3,395 s each on 16 vCPUs (AMD EPYC, Intel Xeon).", "r²SCAN+rVV10 force constants in VASP, 4 runs (100 atoms): 768 to 1,332 s each on 16 vCPUs (AMD EPYC).", "r²SCAN+rVV10 elastic constants in VASP, 6 runs (100 atoms): 1,032 to 1,467 s each on 16 vCPUs (AMD EPYC, Intel Xeon).", "HSE06 levels in VASP, 4 runs (100 atoms): 201 to 232 s each on 16 vCPUs (AMD EPYC).", "r²SCAN optical spectrum in VASP, 4 runs (100 atoms): 558 to 859 s each on 16 vCPUs (AMD EPYC, Intel Xeon)."]}